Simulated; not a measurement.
{"formula": "Ca2Ni6BP", "space_group": "R-3m", "property": "optical response and colour of a metal", "method": {"name": "r²SCAN", "program": "dft", "known_error": "In our tests on 21 metals, its reflectance near 633 nm missed the measured one by 4 percentage points in the median, but by 19 to 28 in copper, TiN and AuAl₂, and in an earlier test by 38 in VN."}, "notes": ["The spectrum is that of independent particles, without local fields or spin–orbit coupling. The free electrons' damping isn't calculated, but taken as 0.1 eV. The transitions between bands are smeared by 0.1 eV, and their lifetimes, which would smooth peaks and dips, are left out.", "A reflectance is a flat surface's at normal incidence, and the colour is that of its mirror reflection in daylight. They and ε are means over polarisations. The film is free-standing and has that mean ε, and the sunlight is AM1.5G. The sphere is far smaller than the wavelength, and a value for a range is a mean over photon energy.", "The lowest plasmon is taken as the first energy at which ε₁ rises through zero with an ε₂ under 2, or under 5 if that zero is sharp. The strongest peak of energy loss can lie far higher. Over 8 eV ε₁ often grazes zero, so the plasmon can be many eV wide, and another zero could have counted. Its energy hasn't been tested against measurement."], "structure": {"cell": {"a": 5.472, "c": 15.795}, "sites": [["Ca", "6c", 0, 0, 0.2168], ["Ni", "18h", 0.1483, 0.8517, 0.6111], ["B", "3a", 0, 0, 0], ["P", "3b", 0, 0, 0.5]], "relaxed_in": "r²SCAN", "starting_structure": "a calculated one from the Alexandria database"}, "values": {"unscreened_plasma_energy_of_free_electrons_eV": 2.51, "polarisation_of_plasmon_and_onset": "none, as they are those of the mean ε", "lowest_plasmon_eV": 14.63, "interband_onset_eV": null, "reflectance_percent": {"450 nm": 48, "550 nm": 54, "633 nm": 56, "650 nm": 57}, "permittivity_at_633_nm": {"ε1": -4.8, "ε2": 14}, "interband_ε2": {"0.5 eV": 95, "0.75 eV": 53, "1 eV": 40, "1.25 eV": 29, "1.5 eV": 19, "2 eV": 14, "3 eV": 8.4, "5 eV": 4.5}, "plasmonic_quality_−ε1/ε2_at_633_nm": 0.34, "colour_CIELAB": {"L*": 78, "a*": -1, "b*": 6, "C*": 6}, "sunlight_absorbed_by_an_opaque_piece_percent": 39, "daylight_through_a_10_nm_film_percent": 33, "width_of_hyperbolic_range_eV": 0.0, "absorption_of_a_small_sphere_in_water_um2_per_um3": {"400 to 700 nm": 25, "700 to 1350 nm": 5.7}, "mean_interband_ε2_from_800_to_2500_nm": 43}, "ground_state": {"method": "r²SCAN", "program": "dft", "energy_above_hull_meV_per_atom": 69, "magnetic_order": "none"}, "notes_on_the_results": {"notes": ["The mean ε₁ first rises through zero at 4.31 eV, but with an ε₂ of 3.9 that is too damped to count as a plasmon. With such a loss a zero counts only if its width is under a fifth of its energy, and this one's width is 1.98 eV. The lowest zero that is sharp, or has little loss, is the plasmon at 14.63 eV.", "Up to 8 eV, the mean ε₂ of the transitions between bands has a local peak of 6.4 at 6.6 eV. It is already over 1 at 0.3 eV, the lowest energy that is looked at, so no onset is given. A clear window, in which it stays under 1 just above the plasmon, is looked for only where the plasmon lies under 5 eV.", "At 633 nm, depending on the polarisation, it reflects 55% across c and 59% along c, a contrast of 4 points.", "Between 0.5 and 5 eV, a small sphere of it in water absorbs with its most prominent peak at 4.00 eV, where its cross-section for each volume is 74 μm² per μm³ and ε is −1.8 + 5.1i for the polarisation that absorbs most. The sphere's plasmon needs ε₁ near −3.5 and a small ε₂.", "From 0.81 eV to 1.21 eV, ε₁ is negative for one polarisation and positive for another, and that is the widest of several such stretches. But to count as hyperbolic it has to be larger in size than ε₂ in both, and no such range is 0.05 eV wide. Within that stretch it comes nearest at 0.96 eV, where ε is −27 + 45i across c and 10 + 38i along c."]}, "run_times": {"this_property": ["r²SCAN single point with independent-particle optics (10 atoms, 448 k-points, 152 bands, k·p interpolation between the k-points): 2.1 min on 4 vCPUs (AMD EPYC)."]}}